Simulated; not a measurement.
{"material": "amorphous Sn₇₈Ga₁₃Zn₉ oxide", "family": "amorphous oxide semiconductors", "design": {"base": "Sn", "second": "Zn", "second_percent": 9, "third": "Ga", "third_percent": 13, "fourth": null, "fourth_percent": 0}, "nominal_atomic_percent": {"Ga": 4.57, "O": 64.85, "Sn": 27.42, "Zn": 3.16}, "method": "One cell of this glass, which learned potentials quenched from the melt and DFT then relaxed. One cell's values scatter about the glass's. Springs kept the hot anions from pairing. So fast a quench leaves more disorder than a real glass has, and the composition may really crystallise or unmix. VASP then calculated the cells in r²SCAN+rVV10 at one k-point, without spin. A cell counts as relaxed if no force is over 0.15 eV/Å. A learned potential proposes how the ions follow a strain or a field, and directions in which it slides are pinned. That can leave one cell's modulus a fifth too high. The moduli are Voigt's averages, an upper bound. Neighbours are counted within 1.32 times the cation's usual distance to its three nearest anions, and their means are over the cations. The mean bond length averages each kind of bond's median. The formation energy is from the elements' crystals and molecules, whose runs had their own cutoff and k-meshes, with no correction. The electrons' responses are plain r²SCAN's. The spectrum is of independent electrons on a finer mesh, with the empty bands raised by HSE06's shift. Tauc's line is fitted where α is 30,000 to 200,000 per cm, and no gap is given where it ends well below the cells' lowest transitions. The index is at 633 nm, from ε∞ in a finite field, with that spectrum's dispersion.", "check_against_measurements": {"summary": "Against measurements on dense films and bulk glasses of oxides and oxynitrides, this method's mean error, and its root-mean-square error in a change, were: density 1% low and 5% (45 cases); Young's modulus 18% low and 21% (29 cases); index 1% high and 3% (34 cases); dielectric constant κ 3% low and 37% (76 cases); Tauc gap 13% low and 23% (31 cases, and 1 with no value). Over amorphous materials of all sorts, they were 1% high and 2% for 50 bond lengths, and 1% high and 13% for 53 coordination numbers. No formation energy or thermal conductivity was compared.", "properties": {"density": {"bar": "met", "least_change_taken_as_resolved": "12%"}, "Young's modulus": {"bar": "missed, with an error in a change of 21% (23% among films), against a bar of 11% and 64% for predicting no change", "least_change_taken_as_resolved": "26%"}, "refractive index": {"bar": "missed, with an error in a change of 4.1% among films, against a bar of 3.5% and 19% for predicting no change", "least_change_taken_as_resolved": "7%"}, "dielectric constant κ": {"bar": "missed, with an error in a change of 37% (45% among films), against a bar of 15% and 90% for predicting no change", "least_change_taken_as_resolved": "57%"}, "mean bond length": {"bar": "missed, with an error in a change of 2.7% among films, against a bar of 2% and 22% for predicting no change", "least_change_taken_as_resolved": "4%"}, "mean coordination number": {"bar": "missed, with an error in a change of 13% (15% among films), against a bar of 10% and 69% for predicting no change", "least_change_taken_as_resolved": "17%"}}}, "atoms_in_the_cell": {"Ga": 4, "O": 63, "Sn": 27, "Zn": 3}, "density_g_per_cm3": 6.352, "youngs_modulus_gpa": 120.116, "mean_coordination": 5.471, "mean_bond_length_angstrom": 2.049, "formation_energy_ev_per_atom": -1.75, "bulk_modulus_gpa": 107.193, "shear_modulus_gpa": 45.733, "failures": [], "structure_from_the_learned_potential": {"cubic_cell_side_angstrom": 10.697, "positions_angstrom": {"Ga": [[0.69, 1.064, 7.596], [8.674, 6.392, 9.14], [8.109, 8.3, 6.309], [4.157, 8.896, 4.317]], "O": [[8.556, 3.612, 9.934], [6.581, 4.498, 1.716], [3.575, 8.045, 7.913], [3.93, 1.258, 0.172], [2.441, 0.07, 1.722], [10.686, 7.891, 2.561], [5.145, 7.16, 1.74], [4.237, 5.489, 3.765], [7.227, 6.245, 3.909], [8.68, 3.992, 5.944], [7.193, 6.414, 10.381], [9.888, 7.226, 10.348], [8.987, 7.828, 7.903], [8.241, 3.221, 3.476], [1.37, 1.946, 0.082], [3.961, 9.795, 6.229], [4.555, 6.689, 9.939], [0.459, 2.968, 3.372], [10.284, 10.265, 7.311], [8.086, 0.515, 2.48], [1.453, 4.09, 6.204], [10.445, 2.454, 8.385], [6.99, 9.76, 6.853], [5.243, 0.922, 7.794], [7.64, 1.971, 7.399], [2.741, 8.157, 3.158], [0.69, 4.52, 0.274], [9.14, 5.63, 2.106], [3.803, 0.056, 4.026], [5.92, 3.909, 4.846], [1.112, 1.126, 5.773], [3.473, 2.575, 6.029], [3.738, 4.513, 1.34], [7.455, 8.355, 1.501], [6.69, 7.144, 6.625], [4.907, 5.104, 7.26], [5.468, 10.018, 1.735], [5.822, 3.675, 10.021], [7.495, 5.239, 8.113], [10.002, 5.191, 8.339], [9.154, 1.254, 5.038], [1.018, 7.967, 8.349], [2.11, 0.278, 8.409], [6.003, 8.902, 4.316], [1.985, 6.931, 0.619], [4.418, 7.457, 5.528], [10.136, 6.247, 5.282], [1.083, 8.996, 5.125], [3.429, 9.057, 10.464], [3.421, 2.531, 3.286], [5.749, 2.173, 2.017], [1.447, 5.731, 2.877], [9.22, 2.241, 1.14], [3.285, 3.157, 8.993], [6.19, 1.148, 4.79], [6.656, 1.278, 10.13], [1.995, 6.73, 5.944], [8.807, 9.016, 4.783], [2.105, 5.561, 8.439], [0.664, 9.656, 0.111], [8.856, 10.393, 9.598], [0.076, 0.05, 3.25], [6.071, 9.164, 9.166]], "Sn": [[0.113, 6.215, 1.215], [4.566, 0.918, 5.817], [7.212, 9.637, 3.044], [0.563, 5.908, 7.028], [1.851, 2.669, 4.686], [10.168, 8.999, 9.157], [5.7, 5.948, 5.229], [7.257, 6.387, 1.837], [7.513, 2.516, 5.246], [2.298, 0.136, 10.356], [3.31, 6.338, 2.129], [7.284, 0.183, 8.51], [2.664, 7.315, 9.462], [5.01, 3.83, 2.921], [8.726, 3.613, 7.879], [10.308, 10.334, 5.247], [4.238, 0.833, 2.229], [10.405, 2.905, 10.391], [5.406, 8.575, 0.283], [0.966, 7.13, 4.269], [1.103, 9.443, 2.15], [3.135, 4.21, 7.322], [5.837, 5.441, 9.147], [9.576, 1.753, 3.07], [7.276, 2.806, 0.73], [5.299, 8.57, 7.186], [4.905, 2.049, 9.361]], "Zn": [[2.189, 8.695, 6.73], [2.498, 3.577, 0.262], [8.887, 5.053, 4.152]]}}, "structure_relaxed_by_dft": {"cubic_cell_side_angstrom": 10.701, "positions_angstrom": {"Ga": [[0.693, 1.062, 7.595], [8.68, 6.384, 9.147], [8.12, 8.282, 6.299], [4.159, 8.899, 4.298]], "O": [[8.558, 3.622, 9.941], [6.584, 4.506, 1.717], [3.597, 7.999, 7.905], [3.939, 1.255, 0.169], [2.441, 0.068, 1.719], [10.682, 7.896, 2.56], [5.136, 7.172, 1.759], [4.23, 5.486, 3.776], [7.218, 6.246, 3.913], [8.7, 3.988, 5.941], [7.2, 6.415, 10.387], [9.898, 7.23, 10.355], [8.998, 7.817, 7.907], [8.241, 3.214, 3.467], [1.372, 1.943, 0.061], [3.963, 9.806, 6.25], [4.555, 6.685, 9.964], [0.455, 2.964, 3.38], [10.282, 10.264, 7.312], [8.089, 0.521, 2.45], [1.439, 4.094, 6.216], [10.449, 2.453, 8.385], [7.006, 9.754, 6.863], [5.252, 0.936, 7.797], [7.653, 1.967, 7.408], [2.735, 8.168, 3.148], [0.695, 4.523, 0.279], [9.143, 5.638, 2.113], [3.804, 0.063, 4.032], [5.923, 3.905, 4.855], [1.115, 1.128, 5.767], [3.473, 2.581, 6.043], [3.736, 4.515, 1.349], [7.45, 8.363, 1.498], [6.689, 7.135, 6.637], [4.904, 5.101, 7.262], [5.455, 10.025, 1.749], [5.826, 3.686, 10.025], [7.494, 5.228, 8.109], [10.013, 5.184, 8.348], [9.148, 1.242, 5.028], [1.026, 7.974, 8.347], [2.114, 0.264, 8.406], [6.012, 8.911, 4.322], [1.988, 6.933, 0.624], [4.417, 7.463, 5.513], [10.121, 6.276, 5.298], [1.089, 9.0, 5.135], [3.43, 9.065, 10.459], [3.423, 2.538, 3.298], [5.75, 2.172, 2.017], [1.44, 5.733, 2.89], [9.239, 2.248, 1.139], [3.292, 3.163, 9.003], [6.196, 1.143, 4.794], [6.672, 1.286, 10.14], [2.002, 6.72, 5.935], [8.817, 9.015, 4.773], [2.103, 5.563, 8.448], [0.664, 9.661, 0.103], [8.864, 10.396, 9.604], [0.07, 0.041, 3.243], [6.071, 9.176, 9.182]], "Sn": [[0.115, 6.217, 1.218], [4.566, 0.922, 5.82], [7.21, 9.656, 3.038], [0.562, 5.927, 7.038], [1.849, 2.686, 4.694], [10.169, 8.996, 9.157], [5.693, 5.946, 5.236], [7.258, 6.395, 1.842], [7.523, 2.515, 5.246], [2.305, 0.139, 10.355], [3.305, 6.338, 2.14], [7.287, 0.183, 8.519], [2.669, 7.319, 9.469], [5.014, 3.833, 2.921], [8.731, 3.613, 7.881], [10.313, 10.334, 5.246], [4.23, 0.845, 2.234], [10.413, 2.917, 10.39], [5.402, 8.581, 0.294], [0.954, 7.14, 4.274], [1.098, 9.445, 2.135], [3.128, 4.215, 7.332], [5.839, 5.452, 9.149], [9.584, 1.748, 3.064], [7.286, 2.809, 0.741], [5.308, 8.576, 7.185], [4.918, 2.057, 9.371]], "Zn": [[2.209, 8.705, 6.739], [2.512, 3.584, 0.245], [8.886, 5.057, 4.149]]}}, "run_times": ["melt and quench on the learned potential PET-MAD-S 1.6 (with VASP's single points, to correct its pressure), 6 runs (97 to 102 atoms): 2,303 to 4,771 s each on 16 vCPUs (AMD EPYC).", "r²SCAN+rVV10 relaxation in VASP, 6 runs (97 to 102 atoms): 520 to 1,183 s each on 16 vCPUs (AMD EPYC).", "r²SCAN response to a field in VASP, 4 runs (97 to 102 atoms): 1,339 to 2,144 s each on 16 vCPUs (AMD EPYC, Intel Xeon).", "r²SCAN+rVV10 force constants in VASP, 4 runs (97 to 102 atoms): 1,150 to 2,520 s each on 16 vCPUs (AMD EPYC, Intel Xeon).", "r²SCAN+rVV10 elastic constants in VASP, 6 runs (97 to 102 atoms): 2,428 to 2,992 s each on 16 vCPUs (AMD EPYC, Intel Xeon).", "HSE06 levels in VASP, 4 runs (97 to 102 atoms): 253 to 372 s each on 16 vCPUs (AMD EPYC).", "r²SCAN optical spectrum in VASP, 4 runs (97 to 102 atoms): 1,366 to 2,391 s each on 16 vCPUs (AMD EPYC, Intel Xeon)."]}